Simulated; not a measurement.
{"formula": "BeP2", "space_group": "C2/c", "property": "point defect", "of": {"defect": "P vacancy", "site": ["P", "4e", 0, 0.067, 0.25]}, "method": {"name": "r²SCAN supercell at one k-point, searched from several starting structures in PBEsol, corrected for its size, and set against HSE06's band edges", "program": "VASP 6.6.1, with our DFT code for the band edges and the permittivity, and pydefect 0.10.1 for the correction", "known_error": "This sort of defect wasn't checked systematically, but donors' levels deeper than 0.1 eV were 0.4 eV from measured ones on average, and anion vacancies' 0.6 eV; formation energies were 0.5 eV off for Schottky and Frenkel pairs, nearly all in halides, and a like calculation of neutral oxygen vacancies was 0.8 eV off."}, "caution": "Some of these results are doubtful; see the notes after them.", "structure": {"cell": {"a": 10.041, "b": 10.04, "c": 7.923, "beta": 108.42}, "sites": [["Be", "8f", 0.0835, 0.1864, 0.0765], ["Be", "8f", 0.1703, 0.4394, 0.4269], ["P", "4e", 0, 0.067, 0.25], ["P", "4e", 0, 0.5578, 0.25], ["P", "8f", 0.0807, 0.312, 0.5796], ["P", "8f", 0.1659, 0.064, 0.9158], ["P", "8f", 0.2462, 0.3122, 0.2531]], "relaxed_in": "r²SCAN", "starting_structure": "a calculated one from the Materials Project"}, "values": {"host_band_gap_eV": 1.55, "stable_charges": [1, 0, -1], "further_charges_may_be_stable": true, "transition_levels": [{"charges": "+1/0", "above_valence_band_eV": 0.59, "below_conduction_band_eV": 0.96}, {"charges": "0/-1", "above_valence_band_eV": 1.41, "below_conduction_band_eV": 0.14}], "formation_energy_with_fermi_level_at_valence_band_top_eV": {"+1": 2.06, "0": 2.64, "-1": 4.05}, "formation_energy_with_fermi_level_in_mid_gap_eV": 2.64, "growth_for_these_energies": {"favours_the_defect": "most", "chemical_potentials_from_elements_at_0_K_eV": {"P": -0.49}, "in_equilibrium_with": ["solid Be₃P₂ (structure by analogy)"]}, "opposite_growth": {"chemical_potentials_from_elements_at_0_K_eV": {"P": 0.0}, "in_equilibrium_with": ["elemental P"], "adds_to_formation_energy_eV": 0.49}, "unpaired_electrons": {"+1": 0, "0": 1, "-1": 0}, "capture_of_a_carrier": {"charge_before": 1, "captures": "electron", "zero_phonon_line_eV": 0.96, "relaxation_energy_eV": 0.66, "mean_phonon_energy_meV": 29, "huang_rhys_factor": 22.4, "classical_barrier_to_nonradiative_capture_eV": 0.04, "emission_peak_if_radiative_eV": null, "emission_width_at_300_K_eV": null}}, "ground_state": {"method": "r²SCAN", "program": "our DFT code", "energy_above_hull_meV_per_atom": 0, "magnetic_order": "none"}, "notes_on_the_results": {"notes": ["Charges from +3 to −1 were calculated, in a supercell of 72 atoms whose images lie 10.0 Å apart. There, at one mean-value k-point, away from Γ, VASP relaxed 16 defect structures with PBEsol, and then, with r²SCAN, the best at each charge that the defect held. A relaxation stops, often at its first step in the second functional, once it is predicted to gain under 4 meV more in the first or 8 meV in the second, and that gain is counted. One that runs out of steps may have up to 50 meV left. The size correction (after Kumagai and Oba) uses a static permittivity of 9.2 to 9.4 by axis. Of three sites it is on the one that is lowest at a charge of +1, by 0.03 and 0.18 eV in PBEsol. Its other charges were started only there, and on another site its levels may differ. Of the five sites that P has, only three were calculated.", "Aligned by the mean electrostatic potential, HSE06's valence-band top lies 0.36 eV below r²SCAN's, and its conduction-band bottom 0.12 eV above r²SCAN's, whose gap is 1.07 eV with the supercell's settings. Unless it is said below, a deep level stays put while those edges move, so its depth changes by that edge's shift.", "At a charge of +1, its 2 nearest Be (at first 2.18 Å away) move about 0.3 Å outwards, and its 2 nearest P (at first 2.20 Å away) move about 0.45 Å inwards. At a charge of 0, with one unpaired electron and 63% of the atoms' spin on two P, its 2 nearest Be (at first 2.18 Å away) move about 0.25 Å outwards, and its 2 nearest P (at first 2.20 Å away) move about 0.15 Å inwards. At a charge of −1, its 2 nearest Be (at first 2.18 Å away) move about 0.05 Å inwards, and its 2 nearest P (at first 2.20 Å away) move about 0.25 Å inwards.", "At a charge of +1 the defect can capture an electron from the conduction-band bottom, which frees 0.96 eV. The atoms then move, by 3.2 amu^½ Å in mass-weighted distance, and give 0.66 eV to phonons, so the emission peaks at 0.30 eV. By the forces that set off that motion, the phonons' mean energy is 29 meV, and so the Huang–Rhys factor is 22. That makes the band 0.33 eV wide at half its height in the cold, and 0.46 eV at 300 K. The two states' parabolas cross 0.04 eV up, which is the classical barrier to capture without light. Any error in HSE06's gap passes into these energies. Stiff modes rule the phonons' mean energy, so the Huang–Rhys factor is a lower bound. By these energies so much of what the capture frees goes to phonons that it would hardly give light, so its peak and width are only for information. In our tests in GaN, this method's emission peaks were 0.15 to 0.9 eV too low.", "A separate search, for the crystal's doping limits, found this defect lower, with a formation energy at the valence-band top of 3.47 eV at a charge of −1, though perhaps on another site. So a stable charge or a level may be missing or wrong here.", "The remaining notes are on the crystal's structure and ground state.", "At its size, the gap in r²SCAN is typically 20 to 40% too narrow, by our tests, and can be under half the real one."]}, "run_times": {"this_property": ["Our DFT code, r²SCAN single point (24 atoms, 32 k-points): 19 s on 4 vCPUs (Intel Xeon).", "Our DFT code, HSE06 single point with band energies (24 atoms, 45 k-points, bands at 4 k-points): 2.4 min on 16 vCPUs (AMD EPYC).", "Our DFT code, r²SCAN single point with band energies (24 atoms, 48 k-points, bands at 4 k-points): 22 s on 4 vCPUs (Intel Xeon).", "Our DFT code, r²SCAN DFPT Γ-point phonons, permittivity and Born charges with their ground state (24 atoms, 60 k-points, further k-points of its own for the field's response): 52 s on 16 vCPUs (AMD EPYC).", "pydefect, finite-size charge corrections, 16 runs: 2 s each on 4 vCPUs (AMD EPYC), summing to 32 s.", "Its runs, timed or not, include those on the perfect crystal, and any on an element, but not those behind its hull of competing phases."]}}